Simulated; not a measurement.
{"formula": "LiBi2MnO6", "space_group": "R3", "property": "refractive index and optical absorption", "method": {"name": "r²SCAN+U by independent particles, moved to HSE06's gap, without excitons, local fields, phonons or spin–orbit coupling", "program": "dft", "known_error": "We have no test on magnets, and in our tests on 54 other crystals with direct gaps over 1.2 eV, it missed the refractive index measured below the gap by 3% on average."}, "notes": ["In a magnet one shift for all transitions is crude, and those within an ion's own shell, which colour many such crystals, are missing. If p, d or f levels of Bi form a band edge, spin–orbit coupling mixes them, which can brighten a weak or forbidden transition, though not one that parity forbids.", "The onsets share the error of HSE06's gap. In our tests on 44 magnetic insulators of 3d metals, HSE06 missed the measured gap, mostly an edge of absorption, by 0.7 eV on average, and was usually too wide.", "The remaining notes are on the crystal's structure and ground state.", "In our tests on oxides, the gap in r²SCAN with a U missed measured ones by 0.5 eV on average, and was about as often too wide as too narrow.", "r²SCAN+U can choose the wrong magnetic order, or give one to a crystal that really has none."], "caution": "Some of these results are doubtful; see the notes after them.", "structure": {"cell": {"a": 5.451, "c": 13.936}, "sites": [["Li", "3a", 0, 0, 0], ["Bi", "3a", 0, 0, 0.2236], ["Bi", "3a", 0, 0, 0.7352], ["Mn", "3a", 0, 0, 0.5188], ["O", "9b", 0.0357, 0.4193, 0.2728], ["O", "9b", 0.0944, 0.7551, 0.115]], "relaxed_in": "r²SCAN+U (U = 1.7 eV on Mn)", "starting_structure": "a calculated one from the Alexandria database"}, "values": {"refractive_index_at_long_wavelengths": 2.67, "electronic_permittivity": 7.14, "refractive_index_at_589_nm": 2.84, "refractive_index_at_589_nm_by_polarisation": {"across c": 3.0, "along c": 2.49}, "birefringence_at_long_wavelengths": 0.174, "birefringence_at_589_nm": 0.503, "abbe_number": null, "onset_of_direct_absorption_at_1_per_μm_eV": 1.38, "onset_above_band_gap_eV": 0.07, "onset_of_direct_absorption_at_10_per_μm_eV": 1.45, "direct_absorption_at_589_nm_per_μm": 0.4, "efficiency_of_an_ideal_solar_cell_0.5_μm_thick_by_direct_absorption_percent": 24.9}, "ground_state": {"method": "r²SCAN+U", "program": "dft", "energy_above_hull_meV_per_atom": 63, "magnetic_order": "antiferromagnetic", "kind_of_order_is_decided_in_this_method": false}, "notes_on_the_results": {"notes": ["Every transition is moved up by 0.65 eV, which makes the least direct gap 1.35 eV, as in HSE06. The band gap in HSE06 is 1.31 eV, and without phonons nothing is absorbed between the two.", "The transition across r²SCAN+U's least direct gap is weak: its Kane energy 2|p|²/m is 0.03 eV, as a mean over polarisations (0.00 across c and 0.10 along c). No transition at that point up to 3.0 eV higher has a mean Kane energy of 1 eV.", "The polarisations' onsets lie close together: their spread, from where one reaches 1 per μm to where all do, is 0.02 eV.", "Up to 8 eV, the mean ε₂, smoothed by 0.1 eV, has 5 peaks, of which the lowest in energy and the most prominent are 2.5 at 1.5 eV, 4.3 at 3.1 eV, 6.6 at 3.9 eV and 7.1 at 5.4 eV.", "Light of 589 nm lies above the direct gap, so the index there is the real part of a complex one, which we haven't tested and which can change fast with the wavelength. The mean index rises by 0.3641 from 656 to 486 nm, for an Abbe number of 5.1, which doesn't count, since the crystal absorbs at or near those wavelengths.", "Sunlight (AM1.5G) offers 35.6 mA/cm² above the band gap of 1.31 eV, of which a film 500 nm thick on a mirror, with no reflection at its front, absorbs 26.8. With only the radiative loss of a perfect absorber with that gap, a film's efficiency would be 24.9%.", "The remaining notes are on the crystal's structure and ground state.", "The magnetic order is undecided, since the lowest states are too close to rank with confidence.", "The gap depends on the order: in r²SCAN+U and on the same k-points, another state, with a net moment of 2.0 μB per formula unit, has a gap that is 0.21 eV narrower."]}, "run_times": {"this_property": ["HSE06 single point with band energies (20 atoms, 32 k-points, bands at 2 k-points, spin-polarised): 1.7 min on 16 vCPUs (Intel Xeon).", "r²SCAN+U single point with independent-particle optics (20 atoms, 196 k-points, 149 bands, k·p interpolation between the k-points, spin-polarised): 1.7 min on 16 vCPUs (Intel Xeon).", "r²SCAN+U single point with independent-particle optics (20 atoms, 196 k-points, 1 k-point for the optics, 36 empty bands, spin-polarised): 47 s on 16 vCPUs (Intel Xeon).", "Together these used 66 vCPU-minutes."]}}